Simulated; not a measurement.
{"formula": "Cs3RbCr2Br9", "space_group": "P-3m1", "property": "relaxed structure and formation energy", "method": {"name": "r²SCAN+U+rVV10 (U = 1 eV on Cr)", "program": "dft", "known_error": "On oxides and halides with a U in our tests, it missed measured formation enthalpies by 0.03 eV per atom and volumes by 2% on average. Its competing phases and elements may have used any of our builds. Put on one zero, their energies agreed within 0.13 meV per atom in nine of ten, but about one magnetic run in fifty ended in another state."}, "notes": ["A learned potential took the relaxation's first steps, and DFT finished it. No distortion of lower symmetry was looked for, except any that an order of spins or orbitals brings, so the crystal may be unstable against one.", "The hull is built from a list of measured and predicted phases of these elements, in the same method. Most of those were relaxed by a learned potential and then loosely by DFT, which in a few left the potential's cell as it was.", "The energies of the metals with a U, and of O₂, F₂ and Cl₂, each have a shift that is fitted to measured formation enthalpies.", "A label such as Cs1 counts that element's sites, in the structure's order.", "The formation energy is relative to bcc Cs, bcc Rb, Cr's fitted energy and solid Br₂.", "Our list of phases has no other structure of this formula, so none was compared.", "In our tests on five chlorides and bromides, the gap in r²SCAN with a U was up to 1.5 eV too narrow.", "r²SCAN+U+rVV10 can choose the wrong magnetic order, or give one to a crystal that really has none."], "caution": "Some of these results are doubtful; see the notes after them.", "structure": {"cell": {"a": 7.623, "c": 10.318}, "sites": [["Cs", "1a", 0, 0, 0], ["Cs", "2d", "1/3", "2/3", 0.2983], ["Rb", "1b", 0, 0, 0.5], ["Cr", "2d", "1/3", "2/3", 0.8509], ["Br", "3e", 0.5, 0, 0], ["Br", "6i", 0.1759, 0.8241, 0.7135]], "relaxed_in": "r²SCAN+U+rVV10 (U = 1 eV on Cr)", "before_relaxation": {"source": "a calculated one from the Alexandria database", "space_group": "P-3m1", "cell": {"a": 7.736, "c": 10.739}, "sites": [["Cs", "1a", 0, 0, 0], ["Cs", "2d", "1/3", "2/3", 0.279], ["Rb", "1b", 0, 0, 0.5], ["Cr", "2d", "1/3", "2/3", 0.8515], ["Br", "3e", 0.5, 0, 0], ["Br", "6i", 0.1769, 0.8231, 0.7208]]}}, "values": {"formation_energy_eV_per_atom": -1.537, "energy_above_hull_meV_per_atom": 59, "band_gap_eV": 0.25, "gap_is_direct": true, "least_direct_gap_eV": 0.25, "density_g_per_cm3": 4.18, "volume_Å3_per_atom": 34.61, "magnetic_order": "ferromagnetic", "kind_of_order_is_decided_in_this_method": false, "net_moment_μB_per_formula_unit": 7.0, "dimensions_of_bonding": 3, "is_polar": false, "nearest_neighbours_Å": {"Cr–Br": 2.52, "Rb–Br": 3.2, "Cs–Br": 3.76}, "neighbours": {"Cs1": "12 Br (6 at 3.76 and 6 at 3.81 Å) [CsBr₁₂ cuboctahedron]", "Cs2": "9 Br (3 at 3.78 and 6 at 3.82 Å)", "Rb": "6 Br at 3.20 Å [RbBr₆ octahedron, angles 78 to 102°]", "Cr": "6 Br (3 at 2.52 and 3 at 2.68 Å) [CrBr₆ octahedron]", "Br1": "2 Cr at 2.68 Å (180° apart) and 4 Cs (2 at 3.78 and 2 at 3.81 Å)", "Br2": "1 Cr at 2.52 Å, 1 Rb at 3.20 Å and 3 Cs (1 at 3.76 and 2 at 3.82 Å)"}, "lowest_mixture_of_other_formulas": [{"formula": "Cs3Cr2Br9", "space_group": "P6_3/mmc", "share_of_atoms": 0.467, "formation_energy_eV_per_atom": -1.518, "structure_is_from": "the Materials Project"}, {"formula": "CsCrBr3", "space_group": "C2/c", "share_of_atoms": 0.333, "formation_energy_eV_per_atom": -1.456, "structure_is_from": "the Materials Project"}, {"formula": "RbBr", "space_group": "Pm-3m", "share_of_atoms": 0.133, "formation_energy_eV_per_atom": -1.985, "structure_is_from": "the Materials Project"}, {"formula": "CsBr", "space_group": "Pm-3m", "share_of_atoms": 0.067, "formation_energy_eV_per_atom": -2.06, "structure_is_from": "the Materials Project"}], "energy_above_that_mixture_meV_per_atom": 59}, "notes_on_the_results": {"notes": ["Through its 6 Br, Cr shares corners with 3 Cr (Cr–Br–Cr 180°). That count leaves out Cs and Rb.", "The RbBr in the mixture lies 3 meV per atom below its usual form, which is in space group Fm-3m (COD 9009737).", "The magnetic order is undecided, since an order that lay near or below parallel spins in rougher runs has no final run on this structure.", "A distortion to a lower symmetry strains the crystal by up to 1.2% and shifts atoms by up to 0.04 Å, which is averaged out in the structure that is given. Before that averaging, Cr has 6 Br at 2.48 to 2.71 Å.", "Occupations of the d shells' natural orbitals, out of 1 for each spin, with U = 1 eV on Cr: Cr, majority 0.99 × 3, 0.71, 0.37 and minority 0.19, 0.15, 0.06, 0.05 × 2.", "The electrons with a U may settle in several states, and this is the lowest that a search found in this cell.", "The band gap is direct, at L. Both edges of the gap belong to the majority spin."]}, "run_times": {"relaxation_and_ground_state": ["The learned potential PET-OMat, first guess at the structure, which DFT may not use (15 atoms): 6 s on 4 vCPUs (Intel Xeon).", "r²SCAN+U+rVV10 single point (15 atoms, 18 k-points, spin-polarised): 1.9 min on 4 vCPUs (Intel Xeon).", "r²SCAN+U+rVV10 search for the lowest filling of the orbitals, 3 runs (15 atoms, spin-polarised, light settings): from 18 s (8 k-points) to 6.1 min (9 k-points) on 4 vCPUs, summing to 7.3 min.", "r²SCAN+U+rVV10 search for the lowest filling of the orbitals (30 atoms, 4 k-points, spin-polarised, light settings): 18 s on 16 vCPUs (Intel Xeon).", "r²SCAN+U+rVV10 single point, 7 runs (15 atoms, 18 k-points, spin-polarised): 24 to 54 s each on 4 vCPUs (Intel Xeon), summing to 5.1 min.", "r²SCAN+U+rVV10 single point, 26 runs (spin-polarised): from 8 s (15 atoms, 18 k-points) to 2.1 min (30 atoms, 96 k-points) on 16 vCPUs, summing to 16 min.", "r²SCAN+U+rVV10 relaxation, 11 runs (spin-polarised): from 13 s (15 atoms, 36 k-points, 2 steps) to 4.5 min (30 atoms, 96 k-points, 2 steps) on 16 vCPUs, summing to 12 min.", "r²SCAN+U+rVV10 single point with band energies, 2 runs (15 atoms, 80 k-points, spin-polarised): 53 s (bands at 179 k-points) and 75 s (bands at 78 k-points) on 16 vCPUs (Intel Xeon).", "Together these used 9.1 vCPU-hours."]}}